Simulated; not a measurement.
{"formula": "SrSnSiS4", "space_group": "P2_1/m", "property": "orbital make-up of the electronic states", "method": {"name": "r²SCAN, with Löwdin's projections of the states", "program": "our DFT code", "known_error": "In our tests on 61 crystals, our DFT code and VASP agreed within 0.05 eV on a centre and 1 point on a share nine times in ten, but another choice of orbitals often changes a share by 10 to 60% of itself, and typically moves a centre by 0.1 eV, or by 0.3 for an early metal's d and 0.7 for a metal's p."}, "notes": ["Our DFT code projects the states on free atoms' orbitals, made orthogonal by Löwdin's method, and our own script averages over energy, so counts and shares are approximate.", "A shell's centre is the mean energy of the middle 80% of its filled states, over all its element's atoms, and its marks are the means around their 10% and 90% points. Its count includes its share of the bonds, so a formally empty shell has one too.", "Energies are from the valence-band top, and states are counted down to −17 eV. A shell may have gaps between its marks, so its centre is a mean and needn't be a level. Weight in a distant band can pull a mark far out, and the centre too.", "The shares of the highest filled and the lowest empty state are means over any states that are degenerate with them. Those within 0.3 eV can differ, since a flatter band nearby can outweigh that state.", "The rest of the states lies in shells that aren't named, such as most elements' outer s, or in no orbital, as between the atoms. Most metals' empty p shells aren't projected on, so their neighbours' counts and shares take in part of that weight.", "The empty d shell of Sr is projected on for the shares, and not for the counts.", "The d shell of Sr is wide enough to take in part of the neighbours' states, so its weight in the filled states can be too high.", "These states are calculated without spin–orbit coupling, which would split Sn 5p.", "The remaining notes are on the crystal's structure and ground state.", "The gap in r²SCAN is typically 20 to 30% too narrow, by our tests."], "values": {"filled_shells": {"Sn 5s": {"electrons_per_atom": 1.9, "centre_eV": -4.87, "lower_mark_eV": -7.4, "upper_mark_eV": -0.4}, "Sn 5p": {"electrons_per_atom": 1.5, "centre_eV": null, "lower_mark_eV": null, "upper_mark_eV": -0.9}, "Si 3p": {"electrons_per_atom": 2.3, "centre_eV": null, "lower_mark_eV": null, "upper_mark_eV": -2.7}, "S 3p": {"electrons_per_atom": 4.8, "centre_eV": -2.02, "lower_mark_eV": -5.1, "upper_mark_eV": -0.5}}, "shares_within_0.3_eV_of_the_valence_band_top_percent": {"S 3p": 79, "Sn 5s": 12, "Sn 5p": 3, "Sr 4d": 2, "Si 3p": 1, "the rest": 3}, "shares_within_0.3_eV_of_the_conduction_band_bottom_percent": {"Sn 5p": 57, "S 3p": 12, "Sr 4d": 6, "Si 3p": 4, "Sn 5s": 2, "the rest": 19}, "shares_of_the_highest_filled_state_percent": {"S 3p": 73, "Sn 5s": 18, "Sn 5p": 3, "Sr 4d": 2, "Si 3p": 1, "the rest": 2}, "shares_of_the_lowest_empty_state_percent": {"Sn 5p": 60, "S 3p": 13, "Sr 4d": 4, "Si 3p": 3, "Sn 5s": 2, "the rest": 18}}, "structure": {"cell": {"a": 6.546, "b": 6.534, "c": 8.404, "beta": 107.64}, "sites": [["Sr", "2e", 0.2242, 0.25, 0.0427], ["Sn", "2e", 0.2343, 0.25, 0.5496], ["Si", "2e", 0.7807, 0.25, 0.2152], ["S", "2e", 0.5725, 0.25, 0.3601], ["S", "2e", 0.6455, 0.25, 0.9542], ["S", "4f", -0.0033, -0.0004, 0.7177]], "relaxed_in": "r²SCAN", "starting_structure": "a calculated one from the Alexandria database"}, "ground_state": {"method": "r²SCAN", "program": "our DFT code", "energy_above_hull_meV_per_atom": 44, "magnetic_order": "none"}, "notes_on_the_results": {"notes": ["Part of Sn 5p lies far down, among the s bands, which pull its lower mark down to −12.1 eV, and can pull its centre too, which comes out at −3.68 eV, so neither is given as a value.", "Part of Si 3p lies far down, among the s bands, which pull its lower mark down to −12.3 eV, and can pull its centre too, which comes out at −6.75 eV, so neither is given as a value."]}, "run_times": {"this_property": ["Our DFT code, r²SCAN single point with density of states, 2 runs (14 atoms, 48 k-points, 567-point k-mesh for the density of states): 31 to 37 s each on 16 vCPUs (AMD EPYC).", "Of these, the runs added for the analysis of the shells (methods run: r²SCAN) used 9.9 vCPU-minutes.", "Of these, the runs added for the analysis of the band edges (methods run: r²SCAN) used 8.3 vCPU-minutes.", "A calculation may also rest on runs that weren't added for it."]}}